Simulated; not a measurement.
{"material": "amorphous Zr₀.₇Ti₀.₃O₂ on 4H-SiC", "family": "amorphous insulators on GaN and silicon carbide", "design": {"channel": "4H-SiC", "host": "Zr", "guest": "Ti", "share": 0.3, "nitrogen": 0}, "what": "one cell of amorphous Zr₀.₇Ti₀.₃O₂", "formula": "Ti10Zr23O66", "method": "Quenched from the melt with the learned potential PET-MAD, which also gave the vibrations, and relaxed with its cell in r²SCAN (our DFT code). The gap with vibrations is from one snapshot, so its difference from the gap at rest is noisy. A gap is at Γ. It passes over one filled level for every 20 anions, and up to as many empty ones that are spread over fewer than ten atoms. The optical permittivity is from r²SCAN in VASP.", "check_against_measurements": {"summary": "Barriers for holes were compared with 18 photoemission values from three groups, mostly of simple oxides on GaN. A change of insulator within one group's values was 0.63 eV off, against 1.03 eV for predicting no change, but among the metal oxides alone it was hardly better than predicting no change. Barriers for electrons failed the same check (1.6 eV off, no better than no change), and oxynitrides, the interface's own dipole and the other properties are unchecked.", "properties": {"barrier for holes": {"bar": "missed, with an error in a change of 0.63 eV, where 0.5 was allowed and predicting no change gives 1.03", "least_change_taken_as_resolved": "0.65 eV"}}, "failed": {"barrier for electrons": "an error in a change of 1.63 eV, against a bar of 0.50 and 1.60 for predicting no change"}}, "known_limit": "Against 12 measured cases on GaN and SiC, ten of this method's conduction edges were within about 0.8 eV, as often high as low. MgO's was about 3 eV too low, and that of an oxide of Al and Ti 1.5 eV too high. So a change in the barrier for electrons between insulators was no better than predicting none.", "caveats": ["By our own rule, a cell is partly crystallised if its cations' strongest Bragg peak is over half a perfect crystal's. Glassy ones have 0.15 to 0.4 of it, and some lie between.", "The hybrid's gaps of these glasses can miss those of real films by about 2 eV either way. Silica's is 9.9 eV against a measured 8.9 (Afanas'ev and Stesmans, 2000), and MgO's barriers on GaN are 2.3 eV for holes and 0.1 for electrons, against a measured 1.2 and 2.8 (Supardan and colleagues, 2019)."], "quench_ps": 13.8, "partly_crystallised": false, "density_g_cm3": 4.804, "optical_permittivity_zz": 4.806, "gap_ev": {"r2scan": 3.47, "hse06": 4.739, "dielectric_dependent_pbe0": 5.089, "dielectric_dependent_pbe0_with_vibrations": 4.566}, "cations": {"Ti": {"anions_around": 5.8, "median_bond_angstrom": 1.944}, "Zr": {"anions_around": 6.652, "median_bond_angstrom": 2.143}}, "largest_force_left_ev_angstrom": 0.049, "structure_from_learned_potential": {"lattice_angstrom": [[10.885, 0.0, 0.0], [0.0, 10.885, 0.0], [0.0, 0.0, 10.885]], "sites_fractional": [["Ti", 0.6959, 0.3243, 0.6399], ["O", 0.8565, 0.858, 0.5249], ["O", 0.9719, 0.1092, 0.8488], ["O", 0.4946, 0.0559, 0.1948], ["Zr", 0.1246, 0.3446, 0.3275], ["Zr", 0.222, 0.5537, 0.5395], ["Zr", 0.843, 0.2178, 0.2656], ["Zr", 0.6874, 0.7568, 0.5456], ["O", 0.2491, 0.3156, 0.1892], ["O", 0.5509, 0.3539, 0.1328], ["O", 0.0091, 0.9406, 0.6858], ["Zr", 0.9794, 0.2973, 0.6015], ["O", 0.0452, 0.4936, 0.267], ["O", 0.5787, 0.2972, 0.5246], ["O", 0.0131, 0.6662, 0.0683], ["Zr", 0.3552, 0.9111, 0.1771], ["Zr", 0.2526, 0.1489, 0.6495], ["O", 0.2725, 0.3953, 0.4314], ["Ti", 0.629, 0.0221, 0.7298], ["O", 0.7236, 0.879, 0.7207], ["O", 0.2552, 0.9553, 0.5956], ["O", 0.099, 0.3413, 0.9499], ["O", 0.95, 0.3062, 0.3986], ["O", 0.3689, 0.246, 0.764], ["O", 0.7297, 0.621, 0.4153], ["Ti", 0.4282, 0.6058, 0.7101], ["O", 0.2431, 0.5664, 0.9966], ["O", 0.5083, 0.5022, 0.3448], ["Zr", 0.314, 0.8661, 0.7478], ["Ti", 0.3871, 0.1091, 0.8956], ["Ti", 0.0565, 0.9743, 0.8922], ["O", 0.5595, 0.677, 0.6445], ["O", 0.4273, 0.4829, 0.8568], ["O", 0.4019, 0.4868, 0.5877], ["Ti", 0.258, 0.0026, 0.4249], ["Ti", 0.4506, 0.3872, 0.4451], ["O", 0.952, 0.8, 0.8632], ["Zr", 0.8175, 0.1971, 0.8884], ["O", 0.376, 0.9879, 0.0061], ["O", 0.4276, 0.7507, 0.1391], ["Zr", 0.0582, 0.9899, 0.2004], ["O", 0.4676, 0.9965, 0.7759], ["O", 0.4579, 0.2517, 0.3337], ["O", 0.4235, 0.7339, 0.8436], ["O", 0.0544, 0.4667, 0.5201], ["Zr", 0.4114, 0.6386, 0.9981], ["Zr", 0.5706, 0.3793, 0.9373], ["O", 0.3157, 0.7141, 0.6317], ["O", 0.1805, 0.8208, 0.8647], ["O", 0.6025, 0.0213, 0.5639], ["O", 0.4015, 0.9307, 0.3703], ["O", 0.9445, 0.6748, 0.3818], ["Zr", 0.246, 0.3853, 0.8372], ["O", 0.239, 0.0648, 0.2555], ["O", 0.8053, 0.1739, 0.0834], ["Zr", 0.6639, 0.0487, 0.0919], ["Zr", 0.8131, 0.5292, 0.8026], ["O", 0.1445, 0.2983, 0.7019], ["O", 0.7113, 0.0362, 0.908], ["O", 0.7241, 0.886, 0.124], ["O", 0.9225, 0.056, 0.3219], ["O", 0.9642, 0.9403, 0.0331], ["O", 0.1813, 0.8382, 0.1774], ["O", 0.8673, 0.1525, 0.5711], ["O", 0.6673, 0.8433, 0.3797], ["O", 0.2179, 0.5438, 0.746], ["Zr", 0.5324, 0.0829, 0.4023], ["O", 0.8687, 0.3256, 0.7532], ["Ti", 0.8845, 0.826, 0.7068], ["Ti", 0.7973, 0.7645, 0.3085], ["O", 0.99, 0.5394, 0.8218], ["Zr", 0.8553, 0.7738, 0.0372], ["O", 0.9394, 0.8279, 0.2264], ["Zr", 0.1018, 0.6502, 0.906], ["O", 0.5672, 0.549, 0.0398], ["O", 0.8271, 0.6669, 0.6621], ["O", 0.1116, 0.153, 0.5155], ["Zr", 0.0816, 0.6877, 0.2573], ["O", 0.1063, 0.9273, 0.3962], ["O", 0.7705, 0.6521, 0.9246], ["Zr", 0.6375, 0.5141, 0.2153], ["O", 0.6388, 0.4399, 0.7442], ["O", 0.749, 0.3771, 0.9451], ["O", 0.3622, 0.1324, 0.4973], ["O", 0.7614, 0.6574, 0.1818], ["O", 0.2345, 0.0473, 0.8112], ["O", 0.0317, 0.2225, 0.1928], ["O", 0.3129, 0.2468, 0.9874], ["Ti", 0.1463, 0.2364, 0.0628], ["O", 0.7759, 0.4056, 0.2716], ["O", 0.2045, 0.6556, 0.3925], ["Zr", 0.8865, 0.5002, 0.4054], ["O", 0.6726, 0.19, 0.7498], ["O", 0.5317, 0.1861, 0.9788], ["Zr", 0.9663, 0.0097, 0.5059], ["O", 0.8155, 0.4178, 0.5584], ["O", 0.6858, 0.127, 0.2954], ["Zr", 0.4192, 0.23, 0.1557], ["O", 0.1367, 0.0691, 0.0299]]}, "structure_after_r2scan": {"lattice_angstrom": [[10.99, 0.143, -0.204], [0.143, 10.452, -0.102], [-0.204, -0.102, 10.938]], "sites_fractional": [["Ti", 0.7032, 0.3117, 0.6365], ["O", 0.8417, 0.8793, 0.5106], ["O", 0.9674, 0.0923, 0.837], ["O", 0.493, 0.0483, 0.1971], ["Zr", 0.1189, 0.3393, 0.3443], ["Zr", 0.2284, 0.5539, 0.5496], ["Zr", 0.8384, 0.2288, 0.262], ["Zr", 0.6777, 0.7988, 0.5342], ["O", 0.2417, 0.323, 0.1986], ["O", 0.5334, 0.3694, 0.1416], ["O", 0.0267, 0.919, 0.6571], ["Zr", 0.9796, 0.3086, 0.609], ["O", 0.0354, 0.4931, 0.2748], ["O", 0.5888, 0.2664, 0.5204], ["O", 0.011, 0.658, 0.0619], ["Zr", 0.3539, 0.9019, 0.1801], ["Zr", 0.2543, 0.1491, 0.6502], ["O", 0.274, 0.3928, 0.4388], ["Ti", 0.6261, 0.0088, 0.7467], ["O", 0.7372, 0.8793, 0.7194], ["O", 0.2603, 0.9519, 0.596], ["O", 0.0977, 0.3563, 0.9548], ["O", 0.939, 0.3154, 0.4029], ["O", 0.3689, 0.2416, 0.7722], ["O", 0.7128, 0.6516, 0.3948], ["Ti", 0.4676, 0.599, 0.7065], ["O", 0.2495, 0.5578, 0.9866], ["O", 0.5097, 0.4969, 0.3649], ["Zr", 0.3151, 0.8574, 0.7504], ["Ti", 0.3799, 0.102, 0.9028], ["Ti", 0.0656, 0.9698, 0.9009], ["O", 0.5913, 0.671, 0.6405], ["O", 0.4331, 0.4816, 0.8578], ["O", 0.4083, 0.4708, 0.6015], ["Ti", 0.2679, 0.9995, 0.4253], ["Ti", 0.4527, 0.3756, 0.4532], ["O", 0.9598, 0.8013, 0.8548], ["Zr", 0.8169, 0.1877, 0.8891], ["O", 0.3754, 0.9694, 0.006], ["O", 0.4354, 0.7322, 0.153], ["Zr", 0.0588, 0.995, 0.2015], ["O", 0.4639, 0.9905, 0.7831], ["O", 0.4543, 0.2411, 0.3377], ["O", 0.4433, 0.7335, 0.8397], ["O", 0.056, 0.4698, 0.5227], ["Zr", 0.4129, 0.6408, 0.992], ["Zr", 0.5734, 0.3795, 0.9494], ["O", 0.3389, 0.7029, 0.6325], ["O", 0.1874, 0.8111, 0.8686], ["O", 0.5882, 0.9824, 0.5703], ["O", 0.4043, 0.9176, 0.3713], ["O", 0.937, 0.6894, 0.3829], ["Zr", 0.2499, 0.3894, 0.8452], ["O", 0.244, 0.0643, 0.2577], ["O", 0.803, 0.1714, 0.0823], ["Zr", 0.6575, 0.0529, 0.0982], ["Zr", 0.8022, 0.5397, 0.7722], ["O", 0.1411, 0.2952, 0.7141], ["O", 0.7051, 0.0233, 0.9134], ["O", 0.7333, 0.8877, 0.1311], ["O", 0.917, 0.0586, 0.3174], ["O", 0.9665, 0.9404, 0.0329], ["O", 0.1825, 0.8307, 0.1763], ["O", 0.8671, 0.1601, 0.5695], ["O", 0.6545, 0.8867, 0.3611], ["O", 0.2022, 0.5455, 0.7473], ["Zr", 0.5472, 0.0672, 0.3999], ["O", 0.8603, 0.3216, 0.7546], ["Ti", 0.8981, 0.8243, 0.6932], ["Ti", 0.7901, 0.7891, 0.2927], ["O", 0.9763, 0.5369, 0.8061], ["Zr", 0.8574, 0.7711, 0.0287], ["O", 0.9425, 0.8309, 0.2211], ["Zr", 0.0948, 0.6404, 0.8991], ["O", 0.5758, 0.5582, 0.0382], ["O", 0.8414, 0.6718, 0.632], ["O", 0.1101, 0.1702, 0.5104], ["Zr", 0.0769, 0.6869, 0.2638], ["O", 0.1095, 0.9323, 0.3906], ["O", 0.7654, 0.664, 0.9019], ["Zr", 0.6254, 0.5388, 0.2274], ["O", 0.6328, 0.4332, 0.7369], ["O", 0.7464, 0.3668, 0.9459], ["O", 0.3618, 0.1317, 0.5009], ["O", 0.7654, 0.6617, 0.1749], ["O", 0.2328, 0.0445, 0.8133], ["O", 0.0298, 0.2212, 0.1982], ["O", 0.3048, 0.2447, 0.994], ["Ti", 0.142, 0.2495, 0.0698], ["O", 0.7633, 0.4206, 0.2767], ["O", 0.1976, 0.6584, 0.4044], ["Zr", 0.8782, 0.5162, 0.4129], ["O", 0.6766, 0.1751, 0.7475], ["O", 0.5263, 0.1829, 0.9899], ["Zr", 0.97, 0.0144, 0.4968], ["O", 0.8091, 0.4316, 0.5672], ["O", 0.6833, 0.1385, 0.2864], ["Zr", 0.4131, 0.235, 0.1626], ["O", 0.1367, 0.0729, 0.0328]]}, "run_times": ["r²SCAN and HSE06 on the channel's crystal in our DFT code (8 atoms): 8 s on 16 vCPUs (Intel Xeon).", "melt, quench and vibrations of the glass with PET-MAD, 6 runs (99 atoms): 1,515 to 1,631 s each on 4 vCPUs (AMD EPYC).", "r²SCAN relaxation of the glass in our DFT code, 6 runs (99 atoms): 95 to 451 s each on 16 vCPUs (AMD EPYC, Intel Xeon).", "levels of the glass in our DFT code, once with HSE06 and twice with dielectric-dependent PBE0, 6 runs (99 atoms): 178 to 382 s each on 16 vCPUs (AMD EPYC, Intel Xeon).", "melt and quench of the insulator on the channel with PET-MAD, 10 runs (270 atoms): 602 to 2,351 s each on 16 vCPUs (AMD EPYC, Intel Xeon).", "r²SCAN relaxation of the stack in our DFT code, 10 runs (366 atoms): 251 to 427 s each on 16 vCPUs (Intel Xeon)."]}